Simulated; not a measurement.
{"formula": "V4As3", "space_group": "Cmcm", "property": "magnetic ground state among collinear orders", "method": {"name": "r²SCAN", "program": "dft", "known_error": "On metals of V to Ni other than oxides and halides in our tests, it told rightly whether a magnet has a net moment or is an antiferromagnet in 82 of 96, made strong magnets' net moments 14% too large on average, and gave moments to 13 of 22 that have no magnetic order. Its competing phases and elements may have used any of our builds. Put on one zero, their energies agreed within 0.13 meV per atom in nine of ten, but about one magnetic run in fifty ended in another state."}, "notes": ["The moments are spins alone, and a site's is that within a sphere whose radius is about 0.4 of its atom's shortest bond.", "A label such as V1 counts that element's sites, in the structure's order.", "A real form can lie above another if it is made at high pressure or temperature. DFT can also misrank two forms, as r²SCAN puts rutile above anatase, and hcp Co above bcc.", "Plain r²SCAN's moments in the antiferromagnetic metals that we tested were about right where the measured ones are large, but 1 to 2 μB too high where those are about 2 μB or less. Plain r²SCAN also gives moments, small or large, to many metals that have no magnetic order."], "caution": "Some of these results are doubtful; see the notes after them.", "structure": {"cell": {"a": 3.369, "b": 13.831, "c": 18.453}, "sites": [["V", "4a", 0, 0, 0], ["V", "4c", 0, 0.0587, 0.25], ["V", "8f", 0, 0.2634, 0.164], ["V", "8f", 0, 0.3397, 0.5292], ["V", "8f", 0, 0.464, 0.1149], ["As", "4c", 0, 0.4197, 0.25], ["As", "4c", 0, 0.6965, 0.25], ["As", "8f", 0, 0.096, 0.1181], ["As", "8f", 0, 0.163, 0.5758]], "relaxed_in": "r²SCAN", "starting_structure": "a calculated one from the Materials Project"}, "values": {"magnetic_order": "antiferromagnetic", "kind_of_order_is_decided_in_this_method": true, "net_moment_μB_per_formula_unit": 0.0, "site_moments_μB": {"V1": [1.35, -1.35], "V2": [1.14, -1.14], "V3": [1.47, -1.47], "V4": [1.49, -1.49], "V5": [1.35, -1.35], "As2": [0.1, -0.1], "As3": [0.03, -0.03], "As4": [0.06, -0.06]}, "list_of_orders": [{"order": "the ground state's order (spins opposed in all of the V1–V5 pairs at 2.75 Å, all of the V1–V4 pairs at 2.83 Å, none of the V3–V5 pairs at 2.93 Å, all of the V4–V4 pairs at 3.14 Å and all of the V3–V3 pairs at 6.23 Å)", "energy_meV_per_magnetic_atom": -16.9}, {"order": "spins opposed in all of the V1–V5 pairs at 2.75 Å, all of the V1–V4 pairs at 2.83 Å, half of the V3–V5 pairs at 2.93 Å, none of the V4–V4 pairs at 3.14 Å and all of the V3–V3 pairs at 6.23 Å", "energy_meV_per_magnetic_atom": -1.3}, {"order": "spins opposed in all of the V1–V5 pairs at 2.75 Å, 3/4 of the V1–V4 pairs at 2.83 Å, half of the V3–V5 pairs at 2.93 Å, half of the V4–V4 pairs at 3.14 Å and all of the V3–V3 pairs at 6.23 Å", "energy_meV_per_magnetic_atom": -0.5}, {"order": "spins opposed in all of the V1–V5 pairs at 2.75 Å, all of the V1–V4 pairs at 2.83 Å, none of the V3–V5 pairs at 2.93 Å, none of the V4–V4 pairs at 3.14 Å and none of the V3–V3 pairs at 6.23 Å", "energy_meV_per_magnetic_atom": 0}]}, "ground_state": {"method": "r²SCAN", "program": "dft", "energy_above_hull_meV_per_atom": 23}, "notes_on_the_results": {"notes": ["By their coarse meshes of k-points, the list's energies can be several meV off.", "The crystal lies 23 meV per atom above another structure of this formula, a measured one (COD 1527137) in space group C2/m.", "Spins are opposed in all of the V1–V5 pairs at 2.75 Å and in all of the V1–V4 pairs at 2.84 Å. The spins form alternating (100) layers, 1.7 Å apart.", "This is the lowest state found from 79 collinear starts. The list's distances and energies, per V, are from rougher runs with fewer k-points, on the structure relaxed from parallel spins. With the two compared states relaxed and with the full k-points, this state lies 22 meV per V below the state that parallel spins led to. Some spins of a parallel start turned over by themselves, so there is no relaxed parallel state to compare with. The list leaves out further states, from −0.5 up."]}}